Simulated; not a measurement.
{"film": "amorphous In–Sn oxide (In:Sn = 1:1)", "defect": "one added H", "series": "Added H atoms in amorphous In–Sn oxide (In:Sn = 1:1), from site to site", "method": "Plane-wave PAW DFT in our DFT code, at the one k-point (¼, ¼, ¼) and at the film's own fixed lattice. r²SCAN found the structures, with the middle of a smooth cutoff at 330 eV in the searches and then at 540 eV. HSE06, DD-PBE0 and HISS are single points at those structures, at 510 eV. DD-PBE0 has 1/ε∞ = 0.252 of exact exchange, by the film's calculated ε∞, and HISS is a double range-separated hybrid. An even number of electrons was relaxed without spin, and then tested for a lower magnetic state in r²SCAN, but in the hybrids only at saddles with a narrow gap. \"HSE06, relaxed\" is no single point, but has each structure converged again in HSE06. At each charge DFT relaxed starting structures about the site, and for a full shell that stayed there a learned potential proposed more. The lowest form at the site was taken, which needn't be the lowest in the cell. Where hops were searched, it then settled, step by step, into any lower minimum that it reaches with its electrons kept, either over less than 0.2 eV or, if that minimum is no hop away, by a way no higher than its lowest hop. Values are for the settled form unless they say otherwise. H was searched throughout one sphere, of radius 3.5 Å about an O, so its forms lie at different places. At +1 it's a hydroxyl. At −1 it was searched as H⁻ on metal, and separately as a hydroxyl beside two electrons that metals trap within 4.2 Å of the H, and a level takes the lower of those in each method unless it says otherwise. That second search mostly began by drawing two metals together as the O between them made way, or by making room for a lone pair on any Sn, Sb or Ge. It had no learned potential, hops or settling, so how fast its form arises is unknown, and charge 0 wasn't started from it. A hop moves an O or H by over 1.5 Å to another site, or changes what an H is bonded to. It keeps any trapped electrons at every minimum and saddle on its way, and in r²SCAN has a barrier back of at least 0.15 eV. Its barrier is r²SCAN's highest saddle over the start, with no zero-point energy or correction for images. Where it has several, those within 0.1 eV of that one were tested too, and some lower ones, as where its prefactor is large. Its rate adds the waiting time over any of them that lengthens the wait by a quarter or more in some method. An untested one may still be the slowest. A rate is along that one way, and counts no time in any minimum but the start. A hop's end may fall further. A single hop may be undone, so these aren't the activation energies of diffusion. Climbing-image nudged elastic bands (NEBs) ran towards the likeliest neighbouring minima. A saddle was sought at each hump, and any that converged was relaxed down both sides, until saddles, or NEBs with no hump, joined the two ends, or a few rounds had run. The lowest hops found are given, with each sort of end in turn. Rates are from harmonic transition-state theory with quantum modes and no thermal expansion, times Skodje and Truhlar's tunnelling factor for a parabolic barrier. A prefactor is one saddle's rate divided by exp(−barrier/kT), so it includes the zero-point energy, which the barrier leaves out. Every method's rate has r²SCAN's prefactor, in which any other mode within 15 cm⁻¹ of zero counts as 15. The modes are the whole cell's, at the lower cutoff. Structures and charges are r²SCAN's. A metal counts as bonded to O and to H within 2.65 and 2.45 Å for In and 2.6 and 2.35 Å for Sn. A bond to O is broken or made if it passes that by 0.15 Å on both sides. Coordinates are in Å from the O, the vacant site, the H or the middle of two H.", "film's_making": "The film is modelled by 6 cubic and periodic cells of 154 atoms, with no surface and no hydrogen of their own. They're fully oxidised (In at +3, Sn at +4), so no cation dopes them, and they have no carriers. A learned potential cooled each from a melt, at 30 K/ps from 1,900 to 700 K, at no pressure. Its cations began mixed at random, and cells so small can't show whether they would separate. 1 more of this film's cells was dropped for beginning to crystallise. r²SCAN relaxed the cells to zero pressure, though a cube keeps a shear stress, mostly of 1 to 2 GPa, and aged them: it put a vacancy (neutral, and +2) or a proton at each O, or a hydride beside each metal atom, relaxed, undid that and relaxed again, and kept forms that were over 0.04 eV lower with no O–O or metal–metal bond. A wider search can still find lower ones. A sputtered or ALD film isn't made so, and its structure may differ.", "known_errors": "A random sample of defects was repeated, across some tens of amorphous oxides of In or Sn with various other cations. At the same structures, 55 r²SCAN barriers differed in VASP by 0.04 eV (root mean square; 5% of their mean). Against the RPA at the same structures, 227 barriers differed by 14% of their mean in r²SCAN, 8% in HSE06, 7% in DD-PBE0 and 18% in HISS (root mean squares). On average r²SCAN's were 7% lower, and HISS's 7% higher. The following tests are of the same methods in amorphous In–Ga–Zn oxides, and not in this film. At 34 sites r²SCAN's search was repeated with twice the effort and another seed. Of their 50 lowest barriers, 37 stayed within 0.05 eV. The rest moved by a median of 24%, and three several-fold, mostly as the defect began in another form. At the full cutoff and with opposite finite differences, 12 hops' r²SCAN prefactors moved by 0.08 of a decade (root mean square; 20%), but the harmonic approximation itself wasn't tested. Converged again in cells eight times as large, in r²SCAN at the lower cutoff, 61 barriers moved by 0.10 eV (root mean square; 12% of their mean), and most where the defect rearranges the film widely. Nine more had saddles whose filled level lay over r²SCAN's conduction edge or within 0.3 eV of it, and at least four of those ionised. Even with their electrons kept at the defect, the nine fell by 25% on average (17% in HSE06 at those structures), and two by over 75%. ", "lab_check": "Nothing that this method gives for defects in this film has been checked against measurements. Against six measured amorphous oxides with Sn or Mg, HSE06's gaps were on average 31% too narrow, and HISS's and DD-PBE0's 12 and 15% off (root mean squares). What follows is of the same method in oxides of In, Ga and Zn alone. We found no measurement of single hops in a film, or of H⁻'s, so only H⁺'s long-range diffusion was tested. For H⁺ in crystalline In₂O₃, HSE06's diffusivity at 450 °C was 6 times the measured one, within our bar of 30 times, but its activation energy was 44% (0.21 eV) too high, which misses our bar of 25%. In amorphous InGaZnO₄, HSE06's diffusivity (a geometric mean of eight cells) was off from four measured ones by a factor of 12 (from the logarithms' root mean square), within the bar of 30, being about 12 times too low at 100 °C and 19 times too high at 400. Its activation energy was 54% (0.44 eV) over the slope through those four, which misses the bar of 25%, and the other methods' were 46 to 68% over. The search was widened after the first comparison, in which HSE06 had a factor of 14 and 61%. The four are from one study, by way of a later paper's figure, of films rich in H whose ratio we took to be 1:1:1, and don't lie on one line: deuterium's slope up to 200 °C is 0.89 eV, and H's from 300 °C is 1.29. In crystalline ZnO, where we set no bar as measured slopes disagree, HSE06's diffusivity at 300 °C was about 85 times two measured ones, which traps may lower. Models of films' anneals and transistors' drift that were built on like calculations have missed their tests against measurements.", "cell": {"atoms": "In28 Sn28 O98", "side_Å": 12.64, "film's_density_g/cm³": 6.7}, "site": "cell 6, site 133, an O that was chosen at random, apart from its cell's others", "charges": [{"charge": "+1", "start": {"hydrogen_is": "a hydroxyl", "hydrogen": [{"nearest_O_Å": 0.976, "next_O_Å": 1.93, "between_those_O_Å": 2.89, "nearest_O's_metals": "Sn at 2.10 Å (6 O), In at 2.16 Å (7 O)", "Bader_charge_e": 0.61}]}, "search": "17 relaxations at neighbouring places, 26 NEBs and 21 saddles", "hops": [{"hop": "the proton moves to another O", "saddles_on_the_way": 1, "H_moves_Å": [0.97], "film's_change": {"furthest_move": "Sn by 0.79 Å", "move_over_0.5_Å": "2 Sn and 1 O", "bonds_broken": "3 Sn–O", "bonds_made": "3 Sn–O"}, "saddle": {"its_unstable_mode_moves_most": "H", "hydrogen": [{"nearest_O_Å": 1.196, "next_O_Å": 1.29, "between_those_O_Å": 2.48, "nearest_O's_metals": "Sn at 2.12 Å (6 O), Sn at 2.17 Å (6 O), In at 2.32 Å (5 O)", "Bader_charge_e": 0.62}], "atoms_within_3.5_Å_of_the_moving_H_xyz": "H 0.00 0.00 0.00; O -1.02 0.29 -0.56; O 0.93 -0.44 0.78; O 0.18 2.19 0.93; Sn -1.80 1.36 1.11; O 0.87 -1.58 -1.91; In -1.16 -1.73 -1.68; O -1.39 -2.36 0.40; Sn 0.42 -2.41 1.50; Sn 1.81 1.38 1.76; In 2.66 -1.01 -0.55; Sn -1.43 1.92 -1.93; O -1.24 0.35 2.83; O 0.51 2.75 -1.82; O 3.25 0.96 0.34; O -1.93 2.89 -0.27", "imaginary_wavenumber_cm⁻¹": 959}, "end": {"hydrogen_is": "a hydroxyl", "hydrogen": [{"nearest_O_Å": 0.99, "next_O_Å": 1.92, "between_those_O_Å": 2.8, "nearest_O's_metals": "Sn at 2.16 Å (6 O), Sn at 2.17 Å (6 O), In at 2.48 Å (6 O)", "Bader_charge_e": 0.63}]}, "end_over_the_start_eV": {"r²SCAN": 0.6, "HSE06": 0.64, "DD-PBE0": 0.64, "HISS": 0.72, "HSE06, relaxed": 0.71}, "barrier_eV": {"r²SCAN": 0.77, "HSE06": 0.83, "DD-PBE0": 0.83, "HISS": 0.94, "HSE06, relaxed": 0.88}, "barrier's_range_across_methods": {"eV": 0.18, "percent_of_their_mean": 21}, "zero-point_change_eV": -0.13, "rates": {"100 °C": {"prefactor_THz": 1400.0, "log10_of_the_rate_per_second": {"r²SCAN": 4.8, "HSE06": 4.0, "DD-PBE0": 3.9, "HISS": 2.4, "HSE06, relaxed": 3.2}, "range_in_decades": 2.4, "H's_rate_over_D's": 3.3}, "250 °C": {"prefactor_THz": 450.0, "log10_of_the_rate_per_second": {"r²SCAN": 7.3, "HSE06": 6.7, "DD-PBE0": 6.7, "HISS": 5.6, "HSE06, relaxed": 6.2}, "range_in_decades": 1.7, "H's_rate_over_D's": 2.5}, "400 °C": {"prefactor_THz": 250.0, "log10_of_the_rate_per_second": {"r²SCAN": 8.7, "HSE06": 8.2, "DD-PBE0": 8.2, "HISS": 7.4, "HSE06, relaxed": 7.8}, "range_in_decades": 1.3, "H's_rate_over_D's": 2.1}}}, {"hop": "the proton moves to another O", "saddles_on_the_way": 1, "H_moves_Å": [3.11], "film's_change": {"furthest_move": "O by 0.20 Å"}, "saddle": {"its_unstable_mode_moves_most": "H", "hydrogen": [{"nearest_O_Å": 1.087, "next_O_Å": 1.45, "between_those_O_Å": 2.38, "nearest_O's_metals": "Sn at 2.13 Å (6 O), Sn at 2.19 Å (6 O), Sn at 2.31 Å (6 O)", "Bader_charge_e": 0.62}], "atoms_within_3.5_Å_of_the_moving_H_xyz": "H 0.00 0.00 0.00; O 0.22 -0.88 0.60; O -0.44 0.34 -1.34; O 1.33 1.48 0.81; Sn -1.11 -1.55 -1.01; Sn 2.42 -0.18 0.67; O -2.49 -1.44 0.62; In 1.12 0.25 -2.78; O 0.55 -2.14 -2.06; O 2.77 -0.65 -1.25; Sn 0.67 3.03 -0.26; O -2.76 1.38 0.41; Sn 0.62 -1.89 2.43; In -2.47 0.17 2.12; O 1.84 -0.28 2.78; O 1.80 2.23 -1.84; O 2.28 -2.27 1.13", "imaginary_wavenumber_cm⁻¹": 614}, "end": {"hydrogen_is": "a hydroxyl", "hydrogen": [{"nearest_O_Å": 0.987, "next_O_Å": 1.77, "between_those_O_Å": 2.53, "nearest_O's_metals": "Sn at 2.12 Å (6 O), Sn at 2.15 Å (6 O), Sn at 2.44 Å (6 O)", "Bader_charge_e": 0.63}]}, "end_over_the_start_eV": {"r²SCAN": 1.0, "HSE06": 0.96, "DD-PBE0": 0.97, "HISS": 1.0, "HSE06, relaxed": 0.95}, "barrier_eV": {"r²SCAN": 1.2, "HSE06": 1.2, "DD-PBE0": 1.21, "HISS": 1.3, "HSE06, relaxed": 1.22}, "barrier's_range_across_methods": {"eV": 0.1, "percent_of_their_mean": 9}, "zero-point_change_eV": -0.1, "rates": {"100 °C": {"prefactor_THz": 170.0, "log10_of_the_rate_per_second": {"r²SCAN": -1.9, "HSE06": -2.0, "DD-PBE0": -2.1, "HISS": -3.4, "HSE06, relaxed": -2.2}, "range_in_decades": 1.4, "H's_rate_over_D's": 3.0}, "250 °C": {"prefactor_THz": 68.0, "log10_of_the_rate_per_second": {"r²SCAN": 2.3, "HSE06": 2.2, "DD-PBE0": 2.2, "HISS": 1.3, "HSE06, relaxed": 2.1}, "range_in_decades": 1.0, "H's_rate_over_D's": 2.3}, "400 °C": {"prefactor_THz": 43.0, "log10_of_the_rate_per_second": {"r²SCAN": 4.7, "HSE06": 4.6, "DD-PBE0": 4.6, "HISS": 3.9, "HSE06, relaxed": 4.5}, "range_in_decades": 0.8, "H's_rate_over_D's": 1.9}}}, {"hop": "the proton moves to another O", "saddles_on_the_way": 1, "H_moves_Å": [2.18], "film's_change": {"furthest_move": "Sn by 0.73 Å", "move_over_0.5_Å": "2 Sn and 1 O", "bonds_broken": "2 Sn–O", "bonds_made": "3 Sn–O"}, "saddle": {"its_unstable_mode_moves_most": "H", "hydrogen": [{"nearest_O_Å": 1.162, "next_O_Å": 1.28, "between_those_O_Å": 2.44, "nearest_O's_metals": "In at 2.17 Å (6 O), Sn at 2.18 Å (6 O), In at 2.35 Å (6 O)", "Bader_charge_e": 0.6}], "atoms_within_3.5_Å_of_the_moving_H_xyz": "H 0.00 0.00 0.00; O -0.95 0.35 0.56; O 0.97 -0.34 -0.77; Sn -1.58 1.47 -1.20; Sn 2.04 1.44 -0.30; Sn 0.69 -2.38 -0.53; O 0.41 2.21 -1.19; O -0.74 -2.41 1.03; In -0.86 -0.89 2.55; O 1.21 2.15 1.43; In -0.99 2.14 1.79; O 2.04 -2.01 0.96; O -1.15 -2.29 -1.65; O -1.09 0.50 -2.90; In -2.66 -2.27 -0.02"}, "end": {"hydrogen_is": "a hydroxyl", "hydrogen": [{"nearest_O_Å": 0.983, "next_O_Å": 1.91, "between_those_O_Å": 2.85, "nearest_O's_metals": "In at 2.21 Å (6 O), Sn at 2.21 Å (6 O), In at 2.41 Å (6 O)", "Bader_charge_e": 0.59}]}, "end_over_the_start_eV": {"r²SCAN": 1.04, "HSE06": 1.08, "DD-PBE0": 1.08, "HISS": 1.16, "HSE06, relaxed": 1.11}, "barrier_eV": {"r²SCAN": 1.2, "HSE06": 1.23, "DD-PBE0": 1.23, "HISS": 1.31, "HSE06, relaxed": 1.24}, "barrier's_range_across_methods": {"eV": 0.1, "percent_of_their_mean": 8}, "notes": ["It has no rates, as the start or the saddle has another imaginary mode, or the saddle none."]}]}, {"charge": "−1", "start": {"hydrogen_is": "H on metal", "hydrogen": [{"nearest_O_Å": 2.572, "its_metals": "Sn at 1.83 Å (5 O), In at 2.05 Å (5 O)", "Bader_charge_e": -0.44}]}, "search": "22 relaxations at neighbouring places, 11 NEBs and 21 saddles", "ionising": "It can give electrons to the conduction band, as it becomes a hydroxyl. In r²SCAN the lowest such way found has its top 1.09 eV over the start. That is only an upper bound, and has no rate, since the band lies well over its true edge at this k-point.", "hops": "None with a converged saddle and its electrons trapped all the way was found within about 2.5 eV, which doesn't show that there is none."}], "note_on_the_runs": "A run of rough relaxations has up to four, with the time of all and the steps of the longest.", "run_times": ["rough r²SCAN relaxations of a search, in our DFT code, 11 runs (155 atoms): 112 to 825 s each on 4 vCPUs (AMD EPYC, Intel Xeon).", "rough r²SCAN bands, with their saddles and descents, in our DFT code, 37 runs (155 atoms): 395 to 4,991 s each on 4 vCPUs (AMD EPYC, AMD EPYC 9755, Intel Xeon).", "r²SCAN saddle search and single point, in our DFT code, 4 runs (155 atoms): 225 to 400 s each on 8 vCPUs (AMD EPYC, Intel Xeon).", "single points in HSE06, DD-PBE0, HISS, with the search for lower states, in our DFT code, 6 runs (155 atoms): 36 to 50 s each on one H100.", "HSE06 saddle search and single point, in our DFT code, 3 runs (155 atoms): 35 to 39 s each on one H100.", "r²SCAN relaxation and single point, in our DFT code, 3 runs (155 atoms): 147 to 485 s each on 8 vCPUs (AMD EPYC, Intel Xeon).", "HSE06 relaxation and single point, in our DFT code, 3 runs (155 atoms): 22 to 23 s each on one H100.", "the whole cell's rough r²SCAN force constants, by finite differences, in our DFT code, 4 runs (155 atoms): 150 to 193 s each on one H100."]}